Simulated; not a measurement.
{"formula": "ErPt3", "space_group": "Pm-3m", "property": "relaxed structure and formation energy", "method": {"name": "r²SCAN", "program": "our DFT code", "known_error": "On compounds of trivalent lanthanides with 4f in the core in our tests, it missed measured volumes by 1.5% and five formation enthalpies by 0.1 eV per atom on average. Its competing phases and elements may have used one too. Put on one zero, their energies agreed within 0.13 meV per atom in nine of ten, but about one magnetic run in fifty ended in another state."}, "notes": ["A learned potential took the relaxation's first steps, and DFT finished it. No distortion of lower symmetry was looked for, except any that an order of spins or orbitals brings, so the crystal may be unstable against one.", "The values with spin–orbit coupling rest on a further run, with no atom moved. All the others leave it out. In our tests on six compounds, our DFT code and VASP differed by 0.01 eV per atom on average in the coupling's effect on the formation energy. The coupling's change in the states at the Fermi level is from a coarse mesh of k-points, which in our tests left it up to 0.06 per eV per atom off.", "The hull is built from a list of measured and predicted phases of these elements, in the same method. Most of those were relaxed by a learned potential and then loosely by DFT, which in a few left the potential's cell as it was.", "The states at the Fermi level are averaged over about 0.1 eV.", "Er is calculated as trivalent, with its 4f electrons held in the core, so their moment and levels are left out. Its PAW file is pslibrary's, regenerated with an added f projector that was set by agreement with VASP.", "Its values with spin–orbit coupling are our DFT code's without it, plus the changes that VASP finds in r²SCAN, since our DFT code can't add it with our PAW files that hold 4f electrons in the core."], "structure": {"cell": {"a": 4.066}, "sites": [["Er", "1a", 0, 0, 0], ["Pt", "3c", 0, 0.5, 0.5]], "relaxed_in": "r²SCAN", "before_relaxation": {"source": "a measured one from the Crystallography Open Database", "space_group": "Pm-3m", "cell": {"a": 4.052}, "sites": [["Er", "1a", 0, 0, 0], ["Pt", "3c", 0, 0.5, 0.5]]}}, "values": {"formation_energy_eV_per_atom": -1.148, "energy_above_hull_meV_per_atom": 0, "band_gap_eV": 0.0, "states_at_fermi_level_per_eV_per_atom": 0.72, "unenhanced_sommerfeld_coefficient_mJ_per_K2_per_mol_of_atoms": 1.7, "density_g_per_cm3": 18.58, "volume_Å3_per_atom": 16.81, "magnetic_order_without_4f_moments": "none", "formation_energy_with_spin_orbit_eV_per_atom": -1.112, "band_gap_with_spin_orbit_eV": 0.0, "states_at_fermi_level_with_spin_orbit_per_eV_per_atom": 0.74, "dimensions_of_bonding": 3, "is_polar": false, "nearest_neighbours_Å": {"Er–Pt": 2.88}, "neighbours": {"Er": "12 Pt at 2.88 Å [cuboctahedron]", "Pt": "4 Er at 2.88 Å and 8 Pt at 2.88 Å [cuboctahedron]"}, "lowest_mixture_of_other_formulas": [{"formula": "ErPt4", "space_group": "C2/m", "share_of_atoms": 0.714, "formation_energy_eV_per_atom": -0.873, "structure_is_by_analogy": true}, {"formula": "Er3Pt5", "space_group": "Cmcm", "share_of_atoms": 0.286, "formation_energy_eV_per_atom": -1.314, "structure_is_from": "Alexandria"}], "energy_above_that_mixture_meV_per_atom": -149}, "measured": ["Measured at an unlisted temperature: a = 4.052 Å (Erdmann and Keller, Journal of Solid State Chemistry 7, 40, 1973; COD 1524324). The relaxed volume is 1.0% larger.", "The measured enthalpy of formation is −0.97 ± 0.019 eV per atom, by direct synthesis calorimetry, taken here to be of the form with space group Pm-3m (Guo and Kleppa, International Journal of Materials Research, 1996).", "A measured enthalpy of formation is usually for about 298 K, and from the elements in their standard states. It includes zero-point motion and the heat that the compound and its elements take up from 0 K, which a calculated formation energy leaves out.", "Measured: formation enthalpy -0.9701 eV/atom (powder, direct synthesis calorimetry).", "Measured: formation enthalpy -374.4 kJ/mol, or -0.9701 eV/atom (powder, direct synthesis calorimetry).", "Measured: formation enthalpy -370 kJ/mol (give or take 0.019, by direct synthesis calorimetry).", "Measured: volume 16.63 Å³/atom (diffraction)."], "notes_on_the_results": {"notes": ["The formation energy is relative to hcp Er (with weak ferromagnetic 5d moments in r²SCAN; another order or stacking of that metal may lie slightly lower) and fcc Pt.", "Learned potentials relaxed some other structures of this formula and put them higher, and DFT didn't calculate them. The nearest is in space group R-3m, and is estimated to lie about 130 meV per atom higher.", "The relaxed crystal is itself among the listed phases, one from the Materials Project, and the Materials Project or the COD lists a sample in its space group.", "Formation energies here have false steps from one lanthanide to the next. The energy above the hull mostly cancels these steps. These calculations overstate the lanthanides' contraction. In our r²SCAN tests against measured cells, insulators' volumes were typically 2% too large with Pr or Nd and 1 to 2% too small with Dy to Tm, against 0.5% too large with Y, La or Lu.", "No lower state came from starting with parallel spins."]}, "run_times": {"relaxation_and_ground_state": ["The learned potential PET-OMat, first guess at the structure, which DFT may not use (4 atoms): 12 s on 4 vCPUs (Intel Xeon).", "Our DFT code, r²SCAN single point, 4 runs (4 atoms): from 5 s (128 k-points, spin-polarised) to 7 s (500 k-points, spin-polarised, light settings) on 4 vCPUs (AMD EPYC), summing to 22 s.", "Our DFT code, r²SCAN relaxation, 2 runs (4 atoms): 8 s (9×9×9 k-mesh, 5 steps) and 14 s (3,456 k-points, 4 steps) on 4 vCPUs (AMD EPYC).", "Our DFT code, r²SCAN single point with band energies (4 atoms, 686 k-points, bands at 140 k-points): 7 s on 4 vCPUs (AMD EPYC)."]}}